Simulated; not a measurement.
{"formula": "PtO2N2", "space_group": "R-3m", "property": "refractive index and optical absorption", "method": {"name": "r²SCAN+rVV10 by independent particles, moved to HSE06's gap, without excitons, local fields, phonons or spin–orbit coupling", "program": "dft", "known_error": "In our tests on 54 crystals with direct gaps over 1.2 eV, it missed the refractive index measured below the gap by 3% on average, while Abbe numbers were about a quarter too high, and absorption near the edge was often only half the measured."}, "notes": ["Local fields would lower the index and the absorption most for light polarised perpendicular to its layers. In our tests on four layered semiconductors, that index less the one within the layers was 0.2 to 0.6 too high, so a large birefringence may be half the real one, and a small one many times too small or of the wrong sign. If p, d or f levels of Pt form a band edge, spin–orbit coupling mixes them, which can brighten a weak or forbidden transition, though not one that parity forbids.", "If this gap lies between the filled and the empty d levels of Pt, excitations within that shell can absorb light far below it.", "The onsets share the error of HSE06's gap. We have no test on such crystals, and in our tests on nine compounds of Pd, Pt or Ir without moments, none an oxide, fluoride or chloride, HSE06 missed the measured gap by 0.3 eV on average, either way.", "Coordinates of k are in the reciprocal axes of the conventional cell.", "The remaining notes are on the crystal's structure and ground state.", "In our tests on compounds of Rh, Ir, Pd, Pt or Au with oxygen or a halogen, the gap in r²SCAN+rVV10 was typically 30 to 50% narrower than HSE06's, which may itself be too wide."], "values": {"refractive_index_at_long_wavelengths": 2.14, "electronic_permittivity": 4.56, "refractive_index_at_589_nm": 2.22, "refractive_index_at_589_nm_by_polarisation": {"across c": 2.35, "along c": 1.95}, "birefringence_at_long_wavelengths": 0.329, "birefringence_at_589_nm": 0.397, "abbe_number": 17, "onset_of_direct_absorption_at_1_per_μm_eV": 3.97, "onset_above_band_gap_eV": 0.62, "onset_of_direct_absorption_at_10_per_μm_eV": 4.01, "direct_absorption_at_589_nm_per_μm": 0, "efficiency_of_an_ideal_solar_cell_0.5_μm_thick_by_direct_absorption_percent": 0.0}, "structure": {"cell": {"a": 3.134, "c": 23.612}, "sites": [["Pt", "3a", 0, 0, 0], ["O", "6c", 0, 0, 0.2942], ["N", "6c", 0, 0, 0.4768]], "relaxed_in": "r²SCAN+rVV10", "starting_structure": "a calculated one from the Alexandria database"}, "ground_state": {"method": "r²SCAN+rVV10", "program": "dft", "energy_above_hull_meV_per_atom": 73, "magnetic_order": "none"}, "notes_on_the_results": {"notes": ["Every transition is moved up by 1.34 eV, which makes the least direct gap 3.97 eV, as in HSE06. The band gap in HSE06 is 3.35 eV, and without phonons nothing is absorbed between the two.", "The transition across r²SCAN+rVV10's least direct gap, at a point near k = (0.01, 0.24, 0.33), is weak: its Kane energy 2|p|²/m is 0.22 eV, as a mean over polarisations (0.29 across c and 0.08 along c). The first transition at that point whose mean Kane energy is 1 eV or more lies 2.26 eV higher. But absorption is strong just above that gap, so the transition across the least direct gap doesn't describe the edge.", "Up to 11 eV, the mean ε₂, smoothed by 0.1 eV, has 7 peaks, of which the lowest in energy and the most prominent are 4.3 at 4.2 eV, 4.9 at 4.9 eV, 9.7 at 6.0 eV and 4.2 at 9.0 eV."]}, "run_times": {"this_property": ["HSE06 single point with band energies (5 atoms, 169 k-points, bands at 7 k-points): 12 s on 16 vCPUs (AMD EPYC).", "r²SCAN+rVV10 single point with independent-particle optics (5 atoms, 338 k-points, 169-point k-mesh for the optics, 41 bands, k·p interpolation between the k-points): 19 s on 4 vCPUs (AMD EPYC).", "r²SCAN+rVV10 single point with independent-particle optics (5 atoms, 338 k-points, 1 k-point for the optics, 14 empty bands): 10 s on 4 vCPUs (AMD EPYC).", "Together these used 5.1 vCPU-minutes."]}}